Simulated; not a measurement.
{"formula": "Sr2EuCu2NbO8", "space_group": "I4/mcm", "property": "electric field gradients and quadrupole couplings", "method": {"name": "r²SCAN+U (U = 3 eV on Cu)", "program": "dft", "known_error": "In our tests on 74 crystals, none a known magnet or with a U, 83 quadrupole couplings lay typically 10% from the measured ones, but small ones can be far off, and in four salts with nearly degenerate d orbitals Fe's Mössbauer splittings were mostly 1.6 to 3 times too large."}, "notes": ["The gradients are for atoms at rest. Vzz is the tensor's principal value of largest size. A coupling is the size of eQVzz/h, for the isotope's tabulated quadrupole moment Q (Stone, IAEA, INDC(NDS)-0833, 2021). A site's number counts its element's sites in the structure's order.", "Spin–orbit coupling is left out, which can move the gradients at and beside Eu. In our tests it moved some heavy elements' by next to nothing, and Bi's in Bi₂Se₃ by over half.", "The gradients are those of the magnetic state, whose order, uneven filling of the orbitals or slight distortion can give a site a gradient or an asymmetry that the structure's symmetry forbids. Where it makes a site's atoms differ, the largest is given. An NQR line leaves out the hyperfine field of that order, which would split it.", "The remaining notes are on the crystal's structure and ground state.", "r²SCAN puts Eu's filled 4f levels too high, which narrows the gap of a compound of divalent Eu or closes it, and its volume can be 5% too small. It also binds trivalent Eu too weakly, by about 0.6 eV for each Eu atom beyond its usual error, in our test against measurement.", "Beside the open 4f shell of trivalent Ce, Eu or Yb, the gap in r²SCAN+U usually opens at the 4f levels, and was 4 to 8 times too narrow in our tests on five oxides.", "r²SCAN+U can choose the wrong magnetic order, or give one to a crystal that really has none."], "caution": "Some of these results are doubtful; see the notes after them.", "values": {"sites": {"Sr": {"Vzz_1e21_V_per_m2": 1.47, "asymmetry": 0.21, "isotope": "87Sr", "quadrupole_coupling_size_MHz": 10.8, "highest_NQR_line_MHz": 1.79}, "Eu": {"Vzz_1e21_V_per_m2": null}, "Cu": {"Vzz_1e21_V_per_m2": -12.0, "asymmetry": 0.0, "Vzz_axis": "along c", "isotope": "63Cu", "quadrupole_coupling_size_MHz": 64.0, "highest_NQR_line_MHz": 32.0}, "Nb": {"Vzz_1e21_V_per_m2": -10.4, "asymmetry": 0.0, "isotope": "93Nb", "quadrupole_coupling_size_MHz": 80.3, "highest_NQR_line_MHz": 13.4}, "O1": {"Vzz_1e21_V_per_m2": -1.26, "asymmetry": 0.0, "isotope": "17O", "quadrupole_coupling_size_MHz": 0.778, "highest_NQR_line_MHz": 0.233}, "O2": {"Vzz_1e21_V_per_m2": -1.35, "asymmetry": 0.86, "isotope": "17O", "quadrupole_coupling_size_MHz": 0.837, "highest_NQR_line_MHz": 0.227}, "O3": {"Vzz_1e21_V_per_m2": 9.04, "asymmetry": 0.21, "isotope": "17O", "quadrupole_coupling_size_MHz": 5.6, "highest_NQR_line_MHz": 1.66}}}, "structure": {"cell": {"a": 5.472, "c": 23.33}, "sites": [["Sr", "8g", 0, 0.5, 0.0999], ["Eu", "4b", 0, 0.5, 0.25], ["Cu", "8f", 0, 0, 0.179], ["Nb", "4c", 0, 0, 0], ["O", "8f", 0, 0, 0.0835], ["O", "8h", 0.184, 0.684, 0], ["O", "16l", 0.2484, 0.7484, 0.3141]], "relaxed_in": "r²SCAN+U (U = 3 eV on Cu)", "starting_structure": "a calculated one from the Materials Project"}, "ground_state": {"method": "r²SCAN+U", "program": "dft", "energy_above_hull_meV_per_atom": 0, "magnetic_order": "antiferromagnetic"}, "notes_on_the_results": {"notes": ["In 10²¹ V/m², Vzz comes out as −6.29 (asymmetry 0.00) at Eu. That isn't given as a value, since the f shell isn't half full, and this calculation can't be relied on for which of its orbitals are filled.", "By Löwdin's projections, Cu's d orbitals hold 9.31 electrons, and dxy + dx²−y² − (dxz + dyz)/2 − dz² is −0.56, with z along the axis of Vzz. These counts move charge from anions to cations, so they compare only between sites with like neighbours, and to about 0.03 electron. A positive imbalance makes Vzz more positive, but uneven p orbitals, which aren't counted, often outweigh it.", "Where the asymmetry is near 1, Vzz's sign and axis say little.", "The remaining notes are on the crystal's structure and ground state.", "Its Eu has a moment of about 6 μB, which marks it as trivalent, or nearly so. The real trivalent ion has no moment in its ground state, since its orbital moment, which is left out here, cancels its spin. r²SCAN+U also puts its one empty majority-spin 4f level at or just above the Fermi level, which closes any real gap or makes it far too narrow.", "The electrons with a U may settle in several states, and this is the lowest that a search found in this cell."]}, "run_times": {"this_property": ["r²SCAN+U single point with electric field gradients (28 atoms, 147 k-points, spin-polarised): 2.0 min on 16 vCPUs (AMD EPYC).", "r²SCAN+U single point (28 atoms, 147 k-points, spin-polarised): 2.1 min on 16 vCPUs (AMD EPYC).", "Together these used 67 vCPU-minutes."]}}